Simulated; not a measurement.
{"formula": "Rb8I3Br4", "space_group": "C2/m", "property": "electric field gradients and quadrupole couplings", "method": {"name": "r²SCAN+rVV10", "program": "dft", "known_error": "In our tests on 74 crystals, none a known magnet or with a U, 83 quadrupole couplings lay typically 10% from the measured ones, but small ones can be far off, and in four salts with nearly degenerate d orbitals Fe's Mössbauer splittings were mostly 1.6 to 3 times too large."}, "notes": ["The gradients are for atoms at rest. Vzz is the tensor's principal value of largest size. A coupling is the size of eQVzz/h, for the isotope's tabulated quadrupole moment Q (Stone, IAEA, INDC(NDS)-0833, 2021). A site's number counts its element's sites in the structure's order.", "Spin–orbit coupling is left out, which can move the gradients at and beside I. In our tests it moved some heavy elements' by next to nothing, and Bi's in Bi₂Se₃ by over half.", "The gradients are those of the magnetic state, whose order, uneven filling of the orbitals or slight distortion can give a site a gradient or an asymmetry that the structure's symmetry forbids. Where it makes a site's atoms differ, the largest is given. An NQR line leaves out the hyperfine field of that order, which would split it.", "The remaining notes are on the crystal's structure and ground state.", "r²SCAN+rVV10 can choose the wrong magnetic order, or give one to a crystal that really has none."], "caution": "Some of these results are doubtful; see the notes after them.", "values": {"sites": {"Rb1": {"Vzz_1e21_V_per_m2": -0.74, "asymmetry": 0.97, "isotope": "87Rb", "quadrupole_coupling_size_MHz": 2.4, "highest_NQR_line_MHz": 1.38}, "Rb2": {"Vzz_1e21_V_per_m2": 1.65, "asymmetry": 0.82, "isotope": "87Rb", "quadrupole_coupling_size_MHz": 5.34, "highest_NQR_line_MHz": 2.95}, "Rb3": {"Vzz_1e21_V_per_m2": 1.43, "asymmetry": 0.45, "isotope": "87Rb", "quadrupole_coupling_size_MHz": 4.63, "highest_NQR_line_MHz": 2.39}, "Rb4": {"Vzz_1e21_V_per_m2": 1.85, "asymmetry": 0.37, "isotope": "87Rb", "quadrupole_coupling_size_MHz": 5.98, "highest_NQR_line_MHz": 3.06}, "I1": {"Vzz_1e21_V_per_m2": 0.51, "asymmetry": 0.6, "isotope": "127I", "quadrupole_coupling_size_MHz": 8.56, "highest_NQR_line_MHz": 2.42}, "I2": {"Vzz_1e21_V_per_m2": -1.27, "asymmetry": 0.8, "isotope": "127I", "quadrupole_coupling_size_MHz": 21.1, "highest_NQR_line_MHz": 5.76}, "Br1": {"Vzz_1e21_V_per_m2": 0.46, "asymmetry": 0.51, "Vzz_axis": "at 49° to its shortest bond (to Rb)", "isotope": "79Br", "quadrupole_coupling_size_MHz": 3.44, "highest_NQR_line_MHz": 1.79}, "Br2": {"Vzz_1e21_V_per_m2": -0.73, "asymmetry": 0.99, "isotope": "79Br", "quadrupole_coupling_size_MHz": 5.42, "highest_NQR_line_MHz": 3.12}, "Br3": {"Vzz_1e21_V_per_m2": 0.82, "asymmetry": 0.95, "Vzz_axis": "at 42° to its shortest bond (to Rb)", "isotope": "79Br", "quadrupole_coupling_size_MHz": 6.11, "highest_NQR_line_MHz": 3.48}}}, "structure": {"cell": {"a": 14.146, "b": 14.156, "c": 10.006, "beta": 134.94}, "sites": [["Rb", "4g", 0, 0.2561, 0], ["Rb", "4h", 0, 0.2528, 0.5], ["Rb", "4i", 0.2579, 0, 0.5115], ["Rb", "4i", 0.2601, 0, 0.0075], ["I", "2a", 0, 0, 0], ["I", "4e", 0.25, 0.25, 0], ["Br", "2b", 0, 0.5, 0], ["Br", "2d", 0, 0.5, 0.5], ["Br", "4f", 0.25, 0.25, 0.5]], "relaxed_in": "r²SCAN+rVV10", "starting_structure": "a calculated one from the Alexandria database"}, "ground_state": {"method": "r²SCAN+rVV10", "program": "dft", "energy_above_hull_meV_per_atom": 37, "magnetic_order": "ferromagnetic", "kind_of_order_is_decided_in_this_method": false}, "notes_on_the_results": {"notes": ["By Löwdin's projections, Br1's p orbital along the axis of Vzz holds 1.93 electrons, and the two across it 1.93 each on average; Br2's p orbital along the axis of Vzz holds 1.93 electrons, and the two across it 1.93 each on average; Br3's p orbital along the axis of Vzz holds 1.93 electrons, and the two across it 1.93 each on average. These counts move charge from anions to cations, so they compare only between sites with like neighbours, and to about 0.03 electron. In our tests an imbalance of under 0.2 electron followed the gradient poorly.", "Where the asymmetry is near 1, Vzz's sign and axis say little.", "The remaining notes are on the crystal's structure and ground state.", "The magnetic order is undecided, since a rougher run with opposed spins, which are slight within the atomic spheres, ended near or below parallel spins and wasn't followed up.", "In r²SCAN+rVV10, a gap as narrow as this crystal's is often half the real one, or less."]}, "run_times": {"this_property": ["r²SCAN+rVV10 single point with electric field gradients, 2 runs (15 atoms, spin-polarised): 2.7 min (5×5×5 k-mesh) and 3.8 min (300 k-points) on 16 vCPUs (Intel Xeon).", "r²SCAN+rVV10 single point (15 atoms, 5×5×5 k-mesh, spin-polarised): 1.9 min on 16 vCPUs (Intel Xeon).", "Together these used 2.2 vCPU-hours."]}}